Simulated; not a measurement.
{"formula": "Ag2PdAuCl8", "space_group": "P-1", "property": "magnetic ground state among collinear orders", "method": {"name": "r²SCAN+rVV10", "program": "dft", "known_error": "On oxides and halides that come out as metals without a U in our tests, it told rightly whether a magnet has a net moment or is an antiferromagnet in 25 of 44, and gave moments to 32 of 38 that have no magnetic order. Its competing phases and elements may have used any of our builds. Put on one zero, their energies agreed within 0.13 meV per atom in nine of ten, but about one magnetic run in fifty ended in another state."}, "notes": ["The moments are spins alone, and a site's is that within a sphere whose radius is about 0.4 of its atom's shortest bond.", "A label such as Cl1 counts that element's sites, in the structure's order.", "The values with spin–orbit coupling rest on a further run, with no atom moved and the spins started along c. All the others leave it out.", "Without a U, r²SCAN+rVV10 can turn an insulating oxide or halide with moments into a metal.", "r²SCAN+rVV10 can give a metal moments that are too large, or that the real one lacks, and can choose the wrong order."], "caution": "Some of these results are doubtful; see the notes after them.", "structure": {"cell": {"a": 3.921, "b": 7.149, "c": 10.172, "alpha": 98.21, "beta": 90.3, "gamma": 95.27}, "sites": [["Ag", "2i", 0.4923, 0.751, 0.2379], ["Pd", "1a", 0, 0, 0], ["Au", "1g", 0, 0.5, 0.5], ["Cl", "2i", 0.1067, 0.0134, 0.2238], ["Cl", "2i", 0.1258, 0.5202, 0.7244], ["Cl", "2i", 0.3233, 0.285, 1.0019], ["Cl", "2i", 0.3426, 0.7785, 0.4927]], "relaxed_in": "r²SCAN+rVV10", "starting_structure": "a calculated one from the Alexandria database"}, "values": {"magnetic_order": "ferromagnetic", "kind_of_order_is_decided_in_this_method": false, "net_moment_μB_per_formula_unit": 0.98, "magnetisation_T": 0.041, "site_moments_μB": {"Ag": 0.17, "Pd": 0.14, "Cl1": 0.08, "Cl2": 0.03, "Cl3": 0.07, "Cl4": 0.03}, "spin_polarisation_at_fermi_level_percent": -78, "with_spin_orbit": {"sizes_of_spin_moments_μB": {"Ag": 0.16}, "net_spin_moment_μB_per_formula_unit": 0.96}, "without_it_on_the_same_k_points": {"sizes_of_spin_moments_μB": {"Ag": 0.17}, "net_spin_moment_μB_per_formula_unit": 0.98}, "list_of_orders": [{"order": "parallel spins", "energy_meV_per_magnetic_atom": 0}, {"order": "spins opposed in all of the Ag–Ag pairs at 3.92 Å and none at 5.60 Å", "energy_meV_per_magnetic_atom": 1.5}, {"order": "spins opposed in all of the Ag–Ag pairs at 3.92 Å and all at 5.60 Å", "energy_meV_per_magnetic_atom": 1.5}, {"order": "no moments", "energy_meV_per_magnetic_atom": 7.7}]}, "ground_state": {"method": "r²SCAN+rVV10", "program": "dft", "energy_above_hull_meV_per_atom": 33}, "notes_on_the_results": {"notes": ["By their coarse meshes of k-points, the list's energies can be several meV off.", "The polarisation is averaged over about 0.1 eV, and is negative since it favours the minority spin.", "The crystal's relaxation moved far from the starting structure.", "The magnetic order is undecided, since the lowest states are too close to rank with confidence. One of them has opposed spins and no net moment, and the values are for another.", "No state is clearly lower than this one, of those found from 16 collinear starts. The list's distances and energies, per Ag or Pd atom, are from rougher runs with fewer k-points, on the structure relaxed from parallel spins. With the two compared states relaxed and with the full k-points, the best other state of short period (spins opposed in all of the pairs at 3.92 Å and all at 5.60 Å) lies 1.6 meV per Ag or Pd atom higher. An order that turns over less often, as with two layers up and two down, or unevenly, as with one spin in four, lies closer to parallel spins, at +1.2 meV per Ag or Pd atom with the full k-points, but isn't counted as the best other state. One rougher run, whose opposed spins are slight within the atomic spheres, ended 0.8 meV per Ag or Pd atom above parallel spins, and isn't counted among the other states.", "The majority spin has a gap of 0.35 eV, with the Fermi level within 0.05 eV of its lower edge."]}}